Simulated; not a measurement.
{"formula": "LiTi2O4", "space_group": "Fd-3m", "property": "sound speeds, the Debye temperature, and rough estimates of the thermal conductivity", "method": {"name": "Christoffel's equation for sound, starting from the crystal as relaxed in optB88-vdW", "program": "VASP 6.6.1", "run_in": "optB88-vdW", "by_quantity": ["Debye temperature, longitudinal speed of sound, transverse speed of sound: optB88-vdW, from the elastic constants"], "in_general": "The elastic constants, from strained cells in the ground state's own method, give the speeds and the Debye temperature. Cahill's model gives the conductivity of a glass, and Slack's formula a rough one for the crystal, with no scattering calculated and the anharmonicity guessed from Poisson's ratio. In our test on 51 measured crystals, with r²SCAN's elastic constants, Slack's was typically off by a factor of 2.6, either way. The ground state's own program gives the stresses. Our own scripts fit the elastic constants to them, and apply the published formulas."}, "structure": {"origin_choice": 2, "cell": {"a": 8.408}, "sites": [["Li", "8a", 0.125, 0.125, 0.125], ["Ti", "16d", 0.5, 0.5, 0.5], ["O", "32e", 0.262, 0.262, 0.262]], "relaxed_in": "optB88-vdW", "starting_structure": "a measured one from the Crystallography Open Database"}, "values": {"longitudinal_sound_speed_of_a_polycrystal_in_km/s": 7.82, "shear_sound_speed_of_a_polycrystal_in_km/s": 4.3, "Debye_mean_of_the_sound_speeds_in_km/s": 4.77, "highest_sound_speed_in_any_direction_in_km/s": 8.2, "lowest_sound_speed_in_any_direction_in_km/s": 3.66, "acoustic_impedance_of_a_polycrystal_in_MRayl": 29.1, "Debye_temperature_from_the_elastic_constants_in_K": 647, "least_lattice_thermal_conductivity_at_300_K_by_Cahill's_model_in_W/(m_K)": 1.43, "lattice_thermal_conductivity_at_300_K_by_Slack's_formula_in_W/(m_K)": null}, "notes_on_the_results": {"notes": ["Sound, from the elastic constants by VASP's optB88-vdW: in a polycrystal 7.82 km/s lengthwise and 4.30 in shear, from a bulk modulus of 136 GPa, a shear modulus of 69.0 GPa and a density of 3.73 g/cm³. Its acoustic impedance is 29.1 MRayl.", "The three waves' speeds in km/s are 7.37, 4.80 and 4.80 along a. Over all directions they range from 3.66 to 8.20.", "Debye temperature: 647 K, from a mean speed of 4.77 km/s, which is over the single crystal's directions and weights the slowest waves most.", "Cahill's model gives 1.43 W/(m K) at 300 K for the conductivity that its lattice would have as a glass, which is roughly the least that it could have.", "In optB88-vdW it is a metal, whose electrons carry and scatter heat, so Slack's estimate is left out."]}, "run_times": {"this_calculation": ["The learned potential PET-OMat, finite-difference Hessian to precondition DFT's relaxation, 2 runs (14 atoms): 9 to 10 s each on 4 vCPUs (AMD EPYC).", "VASP, optB88-vdW relaxation in a fixed cell for the elastic constants, 2 runs (14 atoms, 10×10×10 k-mesh, 3 steps): 15 to 20 min each on 16 vCPUs (Intel Xeon).", "Together these used 9.3 vCPU-hours."]}}